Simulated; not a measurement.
{"formula": "C20H30F6FeP", "space_group": "C2/m", "property": "Bader charges", "method": {"name": "r²SCAN+rVV10, with Bader's analysis of the density", "program": "our DFT code", "known_error": "In our tests on over 100 crystals, our DFT code's and VASP's mean charges of an element differed by 0.01 e in the median, and by about 0.3 e at most, in perchlorates, where our DFT code's match a calculation with all the electrons."}, "notes": ["Sites are numbered by element in the order of the structure's list, and are given only where an element's atoms differ by 0.05 e or more.", "A Bader charge is not an oxidation state: in a salt it's usually smaller, and in an alloy it also counts how the atoms share the space.", "Our own script averages the atoms' charges, and gives any maximum of the density on a bond between two like atoms of a non-metal or metalloid to those atoms.", "The remaining notes are on the crystal's structure and ground state.", "Without a U, the gap in r²SCAN+rVV10 of a compound with moments on an open d shell can be several times too narrow.", "r²SCAN+rVV10 can choose the wrong magnetic order, or give one to a crystal that really has none."], "caution": "The crystal's structure or ground state is in some doubt; see the notes after the results.", "values": {"mean_charges_e": {"Fe": 0.93, "C": -0.07, "P": 4.0, "H": 0.05, "F": -0.83}, "charges_of_unlike_sites_e": {"C1": -0.02, "C2": -0.13, "C3": -0.01, "C4": -0.13, "C5": -0.11, "C6": -0.01}, "mean_basin_volumes_Å3": {"Fe": 10.4, "C": 9.5, "P": 2.2, "H": 6.5, "F": 14.7}}, "structure": {"cell": {"a": 13.648, "b": 9, "c": 8.535, "beta": 107.64}, "sites": [["Fe", "2a", 0, 0, 0], ["C", "4i", 0.1003, 0, 0.7074], ["C", "4i", 0.1119, 0, 0.8866], ["C", "8j", 0.1137, 0.2864, 0.9324], ["C", "8j", 0.1227, 0.1293, 0.9898], ["C", "8j", 0.143, 0.0792, 0.1559], ["C", "8j", 0.1633, 0.1742, 0.3049], ["P", "2d", 0, 0.5, 0.5], ["H", "4i", 0.1765, 0, 0.6892], ["H", "8j", 0.06, 0.0988, 0.6467], ["H", "8j", 0.0542, 0.2996, 0.815], ["H", "8j", 0.0958, 0.3602, 0.0215], ["H", "8j", 0.1304, 0.1271, 0.3956], ["H", "8j", 0.1331, 0.2864, 0.277], ["H", "8j", 0.1853, 0.3258, 0.9142], ["H", "8j", 0.2466, 0.1816, 0.3633], ["F", "4h", 0, 0.3198, 0.5], ["F", "4i", 0.3864, 0, 0.3691], ["F", "4i", 0.4498, 0, 0.6495]], "relaxed_in": "r²SCAN+rVV10", "starting_structure": "a measured one from the Crystallography Open Database"}, "ground_state": {"method": "r²SCAN+rVV10", "program": "our DFT code", "energy_above_hull_meV_per_atom": 55, "magnetic_order": "ferromagnetic", "kind_of_order_is_decided_in_this_method": false}, "notes_on_the_results": {"notes": ["The basins leave out 3% of the cell, where the density is under 0.001 electrons per bohr³.", "The remaining notes are on the crystal's structure and ground state.", "Its volume ends 7% smaller than in the measured structure from which it began. The calculation leaves out thermal and zero-point expansion.", "The magnetic order is undecided, since the lowest states are too close to rank with confidence. The spins lie 8.2 Å or more apart and hardly couple, so they would be paramagnetic at all but the lowest temperatures."]}, "run_times": {"this_property": ["Our DFT code, r²SCAN+rVV10 single point with Bader charges (58 atoms, 98 k-points, spin-polarised): 91 s on 16 vCPUs (AMD EPYC)."]}}